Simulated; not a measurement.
{"formula": "Nb2MoIr", "space_group": "P4/mmm", "property": "relaxed structure and formation energy", "method": {"name": "r²SCAN", "program": "dft", "known_error": "On alloys and other crystals with few anions or none in our tests, it missed measured formation enthalpies by 0.05 eV per atom and volumes by 1.5% on average. Its competing phases and elements may have used any of our builds. Put on one zero, their energies agreed within 0.13 meV per atom in nine of ten, but about one magnetic run in fifty ended in another state."}, "notes": ["A learned potential took the relaxation's first steps, and DFT finished it. No distortion of lower symmetry was looked for, except any that an order of spins or orbitals brings, so the crystal may be unstable against one.", "The values with spin–orbit coupling rest on a further run, with no atom moved. All the others leave it out.", "The hull is built from a list of measured and predicted phases of these elements, in the same method. Most of those were relaxed by a learned potential and then loosely by DFT, which in a few left the potential's cell as it was.", "In our tests the cohesive energies of 22 transition metals missed by 0.4 eV per atom on average, and a compound carries its elements' errors in proportion.", "The states at the Fermi level are averaged over about 0.1 eV.", "The formation energy is relative to bcc Nb, bcc Mo and fcc Ir."], "structure": {"cell": {"a": 4.46, "c": 3.295}, "sites": [["Nb", "2e", 0, 0.5, 0.5], ["Mo", "1a", 0, 0, 0], ["Ir", "1c", 0.5, 0.5, 0]], "relaxed_in": "r²SCAN", "before_relaxation": {"source": "a calculated one from the Alexandria database", "space_group": "P4/mmm", "cell": {"a": 4.488, "c": 3.309}, "sites": [["Nb", "2e", 0, 0.5, 0.5], ["Mo", "1a", 0, 0, 0], ["Ir", "1c", 0.5, 0.5, 0]]}}, "values": {"formation_energy_eV_per_atom": -0.342, "energy_above_hull_meV_per_atom": 50, "cohesive_energy_eV_per_atom": 6.75, "band_gap_eV": 0.0, "states_at_fermi_level_per_eV_per_atom": 0.67, "unenhanced_sommerfeld_coefficient_mJ_per_K2_per_mol_of_atoms": 1.58, "density_g_per_cm3": 12.01, "volume_Å3_per_atom": 16.39, "magnetic_order": "none", "formation_energy_with_spin_orbit_eV_per_atom": -0.346, "band_gap_with_spin_orbit_eV": 0.0, "states_at_fermi_level_with_spin_orbit_per_eV_per_atom": 0.68, "dimensions_of_bonding": 3, "is_polar": false, "nearest_neighbours_Å": {"Nb–Ir": 2.77, "Nb–Mo": 2.77}, "neighbours": {"Nb": "4 Mo at 2.77 Å, 4 Ir at 2.77 Å and 6 Nb (4 at 3.15 and 2 at 3.30 Å)", "Mo": "8 Nb at 2.77 Å, 4 Ir at 3.15 Å and 2 Mo at 3.30 Å", "Ir": "8 Nb at 2.77 Å and 4 Mo at 3.15 Å"}, "shortest_distances_of_other_pairs_Å": {"Ir–Ir": 3.3}, "lowest_mixture_of_other_formulas": [{"formula": "Nb3Ir", "space_group": "Pm-3n", "share_of_atoms": 0.467, "formation_energy_eV_per_atom": -0.487, "structure_is_from": "the Materials Project"}, {"formula": "NbMo15", "space_group": "Pm-3m", "share_of_atoms": 0.267, "formation_energy_eV_per_atom": -0.026, "structure_is_by_analogy": true}, {"formula": "NbIr", "space_group": "Cmcm", "share_of_atoms": 0.267, "formation_energy_eV_per_atom": -0.59}], "energy_above_that_mixture_meV_per_atom": 50}, "notes_on_the_results": {"notes": ["Another structure of this formula, one built by analogy with a form of Ta₂MoIr, in space group Fm-3m, lies 7 meV per atom above the crystal.", "No lower state came from starting with parallel or opposed spins."]}, "run_times": {"relaxation_and_ground_state": ["The learned potential PET-MAD, first guess at the structure, which DFT may not use (4 atoms): 10 s on 4 vCPUs (Intel Xeon).", "r²SCAN single point, 10 runs: from 5 s (4 atoms, 448 k-points, light settings) to 18 s (8 atoms, 256 k-points, spin-polarised, light settings) on 4 vCPUs (AMD EPYC), summing to 92 s.", "r²SCAN relaxation (4 atoms, 588 k-points, 5 steps): 10 s on 4 vCPUs (AMD EPYC).", "r²SCAN relaxation (4 atoms, 3,146 k-points, 5 steps): 11 s on 16 vCPUs (AMD EPYC).", "r²SCAN single point with band energies (4 atoms, 686 k-points, bands at 312 k-points): 10 s on 4 vCPUs (AMD EPYC).", "r²SCAN single point with density of states (4 atoms, 2,873 k-points): 17 s on 4 vCPUs (AMD EPYC).", "r²SCAN+SOC single point with density of states (4 atoms, 2,873 k-points): 17 s on 16 vCPUs (AMD EPYC).", "Together these used 17 vCPU-minutes."]}}